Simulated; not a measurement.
{"formula": "La2MnO2Se2", "space_group": "P-4m2", "property": "band gap", "method": {"name": "HSE06, without phonons or spin–orbit coupling", "program": "dft", "known_error": "In our tests on eight chalcogenides of divalent manganese, HSE06 missed the measured gap by 0.3 eV on average, and was about 1 eV too narrow in the one oxide."}, "notes": ["Whether the gap is direct is judged in the zone of the magnetic cell, which is twice as large as the crystal's primitive cell and folds its bands.", "Excitations within a partly filled d shell can absorb light far below this gap.", "The remaining notes are on the crystal's structure and ground state.", "r²SCAN can choose the wrong magnetic order, or give one to a crystal that really has none."], "structure": {"cell": {"a": 4.052, "c": 9.099}, "sites": [["La", "2g", 0, 0.5, 0.3642], ["Mn", "1a", 0, 0, 0], ["O", "1c", 0.5, 0.5, 0.5], ["O", "1d", 0, 0, 0.5], ["Se", "2g", 0, 0.5, 0.831]], "relaxed_in": "r²SCAN", "starting_structure": "a guess, made by putting other elements into another crystal's structure, and relaxing or resizing it with learned potentials"}, "values": {"band_gap_eV": 3.28, "gap_type": "indirect", "least_direct_gap_eV": 3.32}, "ground_state": {"method": "r²SCAN", "program": "dft", "energy_above_hull_meV_per_atom": 0, "band_gap_eV": 2.46, "magnetic_order": "antiferromagnetic"}, "run_times": {"this_property": ["HSE06 single point with band energies (14 atoms, 32 k-points, bands at 3 k-points, spin-polarised): 52 s on 16 vCPUs (AMD EPYC)."]}}